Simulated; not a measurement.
{"material": "amorphous HfAl₂O₅", "defect": "Zr in place of Al", "method": "These results are calculated by density functional theory, in the hybrid HSE06 unless a key names another functional. The film is modelled by 6 periodic cells, with no surface, which were chosen from 8 for a low energy and a wide gap. First the learned potential PET-MAD-S 1.6 quenched them from the melt at about 70 K/ps, with springs to keep hot anions from pairing. r²SCAN then aged each by keeping whichever of over 100 local disturbances lowered it, and r²SCAN+rVV10 relaxed it to zero stress. Plain r²SCAN then relaxed its atoms once more. Each site is a random Al atom of a cell. The film only relaxes about the defect, and isn't melted or annealed with it, so an impurity that was there during growth may be bonded otherwise. Our plane-wave PAW DFT code relaxed each charge at fixed volume and spin, first in r²SCAN (500 eV) from distorted starts and from the neighbouring charges' structures, and then in HSE06 (450 eV) from the best of those, at the k-point (¼, ¼, ¼), with Γ too for the band edges. Spin–orbit coupling and zero-point motion are left out. Charged cells have Kumagai and Oba's correction, and vertical levels that of Gake et al., both in our own code, with the film's dielectric constants from perturbation theory in r²SCAN, at Γ in one to three of its cells.", "known_error": "In our tests, mostly on vacancies, H and main-group guests in oxides and nitrides, a site's thermodynamic level in HSE06 moved by 0.05 eV in VASP at the same structures (root mean square), by 0.2 in a cell four times as large, and by 0.2 with 60% more starts, which moved a mean of six sites by 0.1. Most hardly moved, and a few by 1 eV or more. Those starts moved HSE06's vertical levels by 0.4 eV, and formation energies in both HSE06 and r²SCAN by 0.2, apart from two sites in Si₃N₄. Where we compared them, HSE06's gaps of such cells lay from about 1.5 eV under measured ones (SiO₂ and AlN) to about 1 over (Nb₂O₅), so whether a level near an edge is in a real film's gap isn't settled.", "check_against_measurements": "In HSE06, eleven vertical levels in amorphous oxides were 0.9 eV from measured absorption, photoemission and detrapping energies (root mean square), which misses our bar of 0.6, though an absorption also has the attraction that these leave out. The error in a change was 1.2 eV, against 2.1 for predicting none. HSE06's thermodynamic levels in two silicate glasses failed against redox potentials in melts: under 80% of pairs were in order, and changes were worse than predicting none. A melt compensates each charge and these cells don't, and the errors follow the defect's charge, by about 1 eV for each unit.", "definitions": "A level is the Fermi level at which two relaxed charges are equal in energy, whatever barrier lies between them. A vertical level keeps the atoms of its first charge, and has no attraction between electron and hole. Each method's edges are its own highest filled and lowest empty levels of the same cell with nothing added. They can be tail states, and they and the film's own traps can lie on the miscoordinated atoms that a fast quench leaves. U is the level at which a charge gains an electron less that at which it loses one. It is given only at sites where every carrier is on or beside the defect, and the spin on the Zr changes in both steps with no bond between anions made or broken, so its mean needn't be the difference of the mean levels. A carrier counts as spread if under about half of it lies in a sphere of 15 atoms' volume. So small a cell can't hold a shallow, hydrogen-like state. A state with no unpaired electron is spin-restricted. Each method has its own state of each charge, which is the lowest that it found, except that one with a spread carrier has to be 0.7 eV lower to count, and one with a carrier trapped elsewhere 0.5 eV. Charges that weren't tried can be lower, as the film itself can trap further carriers. A bond is any contact within 0.45 Å of the covalent radii's sum that no third atom bridges at over 80°. Formation energies have the Fermi level at the method's own valence edge, and exchange atoms with ω-Zr and fcc Al. They leave out what the glass itself gained, where undoing the defect shows a gain. If the Zr held all the change, its formal valence would be the charge plus 3. An atom's spin or share is that in its Voronoi cell.", "charges_tried": ["+1", "0", "−1"], "site": "6 of 6", "place_angstrom": [8.44, 5.61, 4.8], "bonds_of_the_Al_that_was_there_in_r2scan": "O at 1.75, O at 1.75, O at 1.80, O at 1.80 Å", "the_host_cells_atoms_by_number_of_bonds_in_r2scan": {"Al": {"4": 12, "5": 16}, "Hf": {"5": 1, "6": 6, "7": 6, "8": 1}, "O": {"2": 1, "3": 59, "4": 10}}, "structure_before_relaxing_made_from_the_r2scan_host": {"lattice_angstrom": [[10.791, 0.1, -0.042], [0.098, 10.955, 0.252], [-0.041, 0.252, 10.757]], "positions_angstrom": {"Al1": [6.26, 1.24, 0.0], "Al2": [2.2, 8.17, 2.0], "Al3": [8.25, 2.68, 8.55], "Al4": [1.73, 4.39, 8.65], "Al5": [5.03, 7.85, 1.93], "Al6": [6.22, 3.87, 6.17], "Al7": [8.32, 8.06, 10.44], "Al8": [5.21, 2.36, 2.54], "Al9": [2.79, 6.66, 9.93], "Al10": [5.79, 10.55, 2.61], "Al11": [7.37, 8.32, 4.0], "Al12": [9.44, 3.88, 0.47], "Al13": [7.8, 1.38, 5.52], "Al14": [8.97, 5.98, 2.09], "Al15": [10.79, 7.15, 8.44], "Al16": [3.87, 10.4, 11.01], "Al17": [1.21, 5.73, 1.28], "Al18": [8.58, 11.52, 2.58], "Al19": [5.78, 8.23, 9.68], "Al20": [10.71, 4.69, 6.47], "Al21": [3.26, 4.06, 3.18], "Al22": [4.01, 8.1, 4.74], "Al23": [6.09, 8.08, 6.47], "Al24": [4.8, 5.66, 8.22], "Al25": [1.66, 9.48, 9.8], "Al26": [0.92, 7.46, 5.62], "Al27": [5.47, 5.59, 3.84], "Hf28": [10.23, 8.89, 2.64], "Hf29": [9.37, 9.44, 5.95], "Hf30": [7.17, 10.64, 8.34], "Hf31": [10.33, 0.57, 7.71], "Hf32": [10.05, 2.88, 3.55], "Hf33": [2.32, 0.38, 2.7], "Hf34": [3.43, 1.25, 8.37], "Hf35": [2.83, 5.14, 5.9], "Hf36": [5.97, 4.76, 0.58], "Hf37": [10.67, 1.09, 0.13], "Hf38": [4.91, 0.54, 5.57], "Hf39": [1.71, 1.91, 5.59], "Hf40": [2.41, 3.09, 0.57], "Hf41": [7.77, 5.65, 8.47], "O42": [0.86, 5.72, 5.5], "O43": [2.72, 6.77, 0.94], "O44": [7.21, 1.45, 9.35], "O45": [5.57, 7.2, 4.8], "O46": [9.09, 5.53, 6.43], "O47": [10.81, 8.14, 6.98], "O48": [5.6, 0.9, 3.52], "O49": [2.68, 7.49, 5.71], "O50": [5.9, 4.79, 9.34], "O51": [7.29, 10.73, 6.12], "O52": [8.58, 4.13, 9.64], "O53": [1.34, 9.62, 2.91], "O54": [8.56, 1.6, 7.09], "O55": [5.67, 6.25, 2.12], "O56": [6.11, 2.66, 1.03], "O57": [10.48, 11.08, 5.95], "O58": [9.45, 4.78, 3.56], "O59": [13.15, 9.38, 0.61], "O60": [-0.23, 8.3, 4.61], "O61": [5.24, 0.49, 7.6], "O62": [3.12, 10.33, 9.27], "O63": [6.23, 6.52, 7.42], "O64": [3.43, 2.3, 2.33], "O65": [1.74, 5.21, 10.32], "O66": [4.63, 0.95, 10.21], "O67": [6.18, 8.89, 2.85], "O68": [10.48, 3.11, 5.49], "O69": [4.88, 9.38, 5.66], "O70": [2.99, 0.43, 4.6], "O71": [7.94, 4.74, 1.31], "O72": [0.72, 7.22, 2.28], "O73": [6.04, 8.93, 8.05], "O74": [3.65, 8.19, 3.02], "O75": [0.9, 1.64, 3.52], "O76": [6.84, 4.92, 4.86], "O77": [8.54, 1.55, 3.9], "O78": [2.66, 2.94, 9.29], "O79": [6.27, 2.23, 5.59], "O80": [9.27, 2.2, 1.54], "O81": [0.21, 5.32, 8.19], "O82": [8.55, 9.76, 3.69], "O83": [9.18, 7.19, 9.13], "O84": [7.08, 11.22, 1.61], "O85": [5.12, 3.91, 3.25], "O86": [10.29, 5.37, 1.04], "O87": [3.62, 1.88, 6.47], "O88": [7.38, 3.86, 7.48], "O89": [9.89, 10.69, 1.68], "O90": [5.02, 8.71, 0.38], "O91": [1.57, 3.71, 6.96], "O92": [3.66, 5.63, 4.08], "O93": [1.4, 7.78, 9.37], "O94": [8.26, 6.88, 3.54], "O95": [2.59, 3.49, 4.71], "O96": [9.1, 9.95, 7.92], "O97": [0.3, 10.55, 9.79], "O98": [7.71, 8.2, 5.74], "O99": [4.42, 7.06, 9.39], "O100": [9.05, 7.74, 1.29], "O101": [0.27, 3.23, 10.95], "O102": [1.8, 1.01, 0.75], "O103": [1.81, 4.34, 2.19], "O104": [6.94, 6.92, 10.24], "O105": [2.96, 5.63, 8.12], "O106": [7.37, 9.47, 10.03], "O107": [9.83, 1.94, 9.12], "O108": [1.49, 0.99, 7.46], "O109": [4.17, 10.64, 2.01], "O110": [4.07, 4.28, 0.65], "O111": [4.7, 4.6, 6.67], "Zr112": [8.44, 5.61, 4.8]}}, "gap_in_hse06_ev": 5.51, "gap_in_r2scan_ev": 4.44, "levels": [{"charges": "+1/0", "above_valence_edge_in_hse06_ev": 4.47, "below_conduction_edge_in_hse06_ev": 1.03, "above_valence_edge_in_r2scan_ev": 3.63}, {"charges": "0/−1", "above_valence_edge_in_hse06_ev": 4.6, "below_conduction_edge_in_hse06_ev": 0.9, "above_valence_edge_in_r2scan_ev": 3.87}], "vertical_levels": [{"from_charge": "+1", "to_charge": "0", "above_valence_edge_in_hse06_ev": 5.77, "below_conduction_edge_in_hse06_ev": -0.26, "notes_on_hse06": ["Here it lies within the conduction band."]}, {"from_charge": "0", "to_charge": "+1", "above_valence_edge_in_hse06_ev": 2.71, "below_conduction_edge_in_hse06_ev": 2.8}, {"from_charge": "0", "to_charge": "−1", "above_valence_edge_in_hse06_ev": 5.79, "below_conduction_edge_in_hse06_ev": -0.28, "notes_on_hse06": ["Here it lies within the conduction band."]}, {"from_charge": "−1", "to_charge": "0", "above_valence_edge_in_hse06_ev": 3.25, "below_conduction_edge_in_hse06_ev": 2.26}], "u_by_charge_in_hse06_ev": {"0": 0.13}, "states_in_hse06": [{"charge": "+1", "unpaired_electrons": 0, "lowest_of_the_charges_tried_at_fermi_levels": "below 4.47 eV", "formation_energy_in_r2scan_ev": -2.49, "correction_included_in_hse06_ev": 0.31, "bonds_of_the_added_Zr": "O at 1.95, O at 1.96, O at 2.01, O at 2.08, O at 2.33 Å", "unpaired_electrons_tried_in_either_method": [0], "starts": {"HSE06": 1, "r²SCAN": 7}, "largest_force_ev_per_angstrom": 0.035, "relaxed_positions_of_atoms_that_moved_over_0.15_angstrom": {"Al11": [7.48, 8.5, 3.85], "Al14": [9.02, 6.07, 1.89], "Al20": [10.78, 4.63, 6.62], "O45": [5.39, 7.09, 4.94], "O46": [9.11, 5.46, 6.75], "O50": [5.79, 4.81, 9.43], "O51": [7.42, 10.64, 6.07], "O58": [9.51, 4.91, 3.45], "O60": [-0.4, 8.16, 4.62], "O65": [1.9, 5.19, 10.33], "O85": [5.13, 3.84, 3.45], "O86": [10.32, 5.4, 0.88], "O94": [8.32, 7.1, 3.22], "O98": [7.73, 7.99, 5.56], "O100": [9.2, 7.83, 1.09], "O103": [1.67, 4.26, 2.2], "O110": [4.04, 4.3, 1.09], "Zr112": [8.58, 5.92, 4.92]}}, {"charge": "0", "unpaired_electrons": 1, "carriers": "on or beside the defect", "lowest_of_the_charges_tried_at_fermi_levels": "above 4.47 eV and below 4.60 eV", "formation_energy_in_r2scan_ev": 1.14, "bonds_of_the_added_Zr": "O at 1.97, O at 1.99, O at 2.06, O at 2.10, O at 2.79 Å", "atoms_with_most_spin": [{"atom": "Zr112", "spin": 0.44}, {"atom": "Hf32", "spin": 0.18, "from_the_added_atom_angstrom": 3.2, "bonds": "O at 2.00, O at 2.03, O at 2.05, O at 2.06, O at 2.30 Å"}], "unpaired_electrons_tried_in_either_method": [1], "starts": {"HSE06": 2, "r²SCAN": 9}, "largest_force_ev_per_angstrom": 0.021, "relaxed_positions_of_atoms_that_moved_over_0.15_angstrom": {"Al11": [7.5, 8.38, 3.85], "Al14": [9.09, 6.07, 1.88], "Al20": [10.8, 4.61, 6.65], "O45": [5.38, 7.11, 4.93], "O46": [9.13, 5.41, 6.76], "O58": [9.75, 4.89, 3.25], "O65": [1.91, 5.21, 10.33], "O81": [0.34, 5.32, 8.29], "O86": [10.34, 5.47, 0.75], "O94": [8.31, 6.95, 3.28], "O98": [7.7, 8.08, 5.59], "O100": [9.16, 7.84, 1.14], "O110": [4.11, 4.25, 0.86], "Zr112": [8.64, 5.57, 4.84]}}, {"charge": "−1", "unpaired_electrons": 0, "carriers": "on or beside the defect", "lowest_of_the_charges_tried_at_fermi_levels": "above 4.60 eV", "formation_energy_in_r2scan_ev": 5.01, "correction_included_in_hse06_ev": -0.07, "bonds_of_the_added_Zr": "O at 1.96, O at 1.99, O at 2.08, O at 2.11 Å", "other_minima": [{"uncorrected_energy_over_this_in_hse06_ev": 0.42, "unpaired_electrons": 2, "carriers": "some trapped elsewhere in the film"}], "unpaired_electrons_tried_in_either_method": [0, 2], "starts": {"HSE06": 2, "r²SCAN": 12}, "largest_force_ev_per_angstrom": 0.037, "relaxed_positions_of_atoms_that_moved_over_0.15_angstrom": {"Al6": [6.09, 3.79, 6.25], "Al11": [7.33, 8.16, 3.99], "Al13": [7.79, 1.49, 5.42], "Al18": [8.57, 11.67, 2.36], "Al20": [10.84, 4.61, 6.66], "Hf32": [9.92, 2.86, 3.69], "O46": [9.16, 5.37, 6.77], "O58": [9.75, 4.78, 3.27], "O68": [10.68, 3.11, 5.59], "O76": [6.6, 4.9, 4.96], "O77": [8.52, 1.35, 3.76], "O81": [0.34, 5.32, 8.3], "O82": [8.57, 9.52, 3.75], "O86": [10.32, 5.45, 0.82], "O91": [1.7, 3.73, 7.05], "O94": [8.17, 6.71, 3.42], "Zr112": [8.53, 5.24, 4.89]}}]}